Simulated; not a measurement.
{"formula": "Th3Cu4P4O2", "space_group": "I4/mmm", "property": "relaxed structure and formation energy", "method": {"name": "r²SCAN", "program": "our DFT code", "known_error": "On compounds other than oxides and halides in our tests, it missed measured formation enthalpies by 0.06 eV per atom and volumes by 1.6% on average. Its competing phases and elements may have used any of our builds. Put on one zero, their energies agreed within 0.13 meV per atom in nine of ten, but about one magnetic run in fifty ended in another state."}, "notes": ["A learned potential took the relaxation's first steps, and DFT finished it. No distortion of lower symmetry was looked for, except any that an order of spins or orbitals brings, so the crystal may be unstable against one.", "The values with spin–orbit coupling rest on a further run, with no atom moved. All the others leave it out. In our tests on ThN and ThTe, the coupling raised the formation energy by 0.01 eV per atom in our DFT code, but by 0.06 and 0.03 in VASP.", "The hull is built from a list of measured and predicted phases of these elements, in the same method. Most of those were relaxed by a learned potential and then loosely by DFT, which in a few left the potential's cell as it was.", "In our tests the cohesive energies of 22 transition metals missed by 0.4 eV per atom on average, and a compound carries its elements' errors in proportion.", "In our tests the cohesive energies of Th to Cm missed by up to 1 eV per atom.", "The states at the Fermi level are averaged over about 0.1 eV.", "A label such as Th1 counts that element's sites, in the structure's order.", "The formation energy is relative to fcc Th, fcc Cu, black P (measured enthalpies usually start from red P or else from white P, which lies higher) and O₂ molecules.", "Our list of phases has no other structure of this formula, so none was compared.", "r²SCAN binds monovalent Cu in oxides too weakly against divalent Cu and the metal, by about 0.1 eV for each Cu atom in our test against measurement. So it makes Cu₂O unstable against CuO and Cu, though the real one is stable.", "Thorium has no stable isotope, so this crystal is radioactive.", "r²SCAN puts Cu's and Ag's filled d levels too high, so such a compound's gap is typically 0.6 to 1.1 eV too narrow, and can close."], "values": {"formation_energy_eV_per_atom": -1.632, "energy_above_hull_meV_per_atom": 59, "cohesive_energy_eV_per_atom": 5.68, "band_gap_eV": 0.0, "states_at_fermi_level_per_eV_per_atom": 0.2, "unenhanced_sommerfeld_coefficient_mJ_per_K2_per_mol_of_atoms": 0.48, "density_g_per_cm3": 8.78, "volume_Å3_per_atom": 16.09, "magnetic_order": "none", "formation_energy_with_spin_orbit_eV_per_atom": -1.628, "band_gap_with_spin_orbit_eV": 0.0, "states_at_fermi_level_with_spin_orbit_per_eV_per_atom": 0.2, "dimensions_of_bonding": 3, "is_polar": false, "nearest_neighbours_Å": {"Cu–P": 2.38, "Th–O": 2.38, "Th–P": 3.06}, "neighbours": {"Th1": "8 P at 3.09 Å, 8 Cu at 3.45 Å and 4 Th at 3.85 Å [distorted ThP₈ cube]", "Th2": "4 O at 2.38 Å, 4 P at 3.06 Å and 4 Cu at 3.38 Å", "Cu": "4 P at 2.38 Å, 4 Cu at 2.72 Å and 4 Th (2 at 3.38 and 2 at 3.45 Å) [CuP₄ tetrahedron]", "P1": "4 Cu at 2.38 Å and 4 Th at 3.06 Å", "P2": "4 Cu at 2.38 Å and 4 Th at 3.09 Å", "O": "4 Th at 2.38 Å"}, "lowest_mixture_of_other_formulas": [{"formula": "ThCuPO", "space_group": "P4/nmm", "share_of_atoms": 0.615, "formation_energy_eV_per_atom": -2.184, "structure_is_from": "the Materials Project"}, {"formula": "ThCu2P2", "space_group": "Pnma", "share_of_atoms": 0.385, "formation_energy_eV_per_atom": -0.903, "structure_is_from": "Alexandria"}], "energy_above_that_mixture_meV_per_atom": 59}, "structure": {"cell": {"a": 3.854, "c": 28.161}, "sites": [["Th", "2a", 0, 0, 0], ["Th", "4e", 0, 0, 0.2997], ["Cu", "8g", 0, 0.5, 0.1016], ["P", "4e", 0, 0, 0.1512], ["P", "4e", 0, 0, 0.4479], ["O", "4d", 0, 0.5, 0.25]], "relaxed_in": "r²SCAN", "before_relaxation": {"source": "a calculated one, made by putting other elements into a structure from the Materials Project or the Crystallography Open Database and relaxing it with the learned potential PET-OMat", "space_group": "I4/mmm", "cell": {"a": 3.846, "c": 28.366}, "sites": [["Th", "2a", 0, 0, 0], ["Th", "4e", 0, 0, 0.2997], ["Cu", "8g", 0, 0.5, 0.1018], ["P", "4e", 0, 0, 0.1525], ["P", "4e", 0, 0, 0.4481], ["O", "4d", 0, 0.5, 0.25]]}}, "notes_on_the_results": {"notes": ["Through its 8 P, Th1 shares faces with 4 Th, edges with 4 Th and 8 Cu, and corners with 16 Cu. Through its 4 P and 4 O, Th2 shares faces with 4 Th, edges with 4 Th and 4 Cu, and corners with 4 Th and 8 Cu. Through its 4 P, Cu shares edges with 4 Th and 4 Cu, and corners with 8 Th and 4 Cu (Cu–P–Cu 108°).", "The ThCu₂P₂ in the mixture lies 27 meV per atom below a measured form, which is in space group P-3m1 (COD 8103563).", "The relaxed crystal is itself among the listed phases, one built by analogy with a form of Ce₃Cu₄P₄O₂.", "No lower state came from starting with parallel or opposed spins.", "It has no gap, as the valence and conduction bands overlap, by at least 0.27 eV.", "With spin–orbit coupling it has no gap, as the valence and conduction bands overlap by at least 0.22 eV. Without it there is none, as they overlap by at least 0.27 eV. The two overlaps come from different k-points, so a change in them needn't all be the coupling's."]}, "run_times": {"relaxation_and_ground_state": ["The learned potential PET-MAD, first guess at the structure, which DFT may not use (13 atoms): 11 s on 4 vCPUs (Intel Xeon).", "Our DFT code, r²SCAN single point, 10 runs: from 11 s (13 atoms, 49 k-points, spin-polarised) to 72 s (13 atoms, 243 k-points, spin-polarised, light settings) on 4 vCPUs, summing to 6.8 min.", "Our DFT code, r²SCAN relaxation, 2 runs (13 atoms): 17 s (200 k-points, 5 steps) and 54 s (484 k-points, 6 steps) on 4 vCPUs.", "Our DFT code, r²SCAN single point with band energies, 4 runs (13 atoms, 200 k-points): from 16 s (bands at 23 k-points) to 42 s (bands at 355 k-points) on 4 vCPUs, summing to 1.9 min.", "Our DFT code, r²SCAN single point with density of states (13 atoms, 81 k-points, 648-point k-mesh for the density of states): 20 s on 4 vCPUs (Intel Xeon 6975P-C).", "Our DFT code, r²SCAN+SOC single point with density of states (13 atoms, 81 k-points, 648-point k-mesh for the density of states): 64 s on 16 vCPUs (Intel Xeon).", "Our DFT code, r²SCAN+SOC single point with band energies (13 atoms, 81 k-points, bands at 10 k-points): 3 s on one H100 GPU.", "Together these used 59 vCPU-minutes and 3 s of an H100."]}}